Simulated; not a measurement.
{"material": "amorphous P₁₁Si₇Se₈₂", "family": "infrared chalcogenide glasses", "design": {"base": "Se", "second": "P", "second_percent": 11, "third": "Si", "third_percent": 7, "fourth": null, "fourth_percent": 0}, "nominal_atomic_percent": {"P": 11.0, "Se": 82.0, "Si": 7.0}, "method": "One cell of this glass, which learned potentials quenched from the melt and DFT then relaxed. One cell's values scatter about the glass's. The melts were cooled under a load, which was chosen to bring six trial glasses near their measured densities. So fast a quench leaves more disorder than a real glass has, and the composition may really crystallise or unmix. VASP then calculated the cells in r²SCAN+rVV10 at one k-point, without spin. A cell counts as relaxed if no force is over 0.15 eV/Å. A learned potential proposes how the ions follow a strain or a field, and directions in which it slides are pinned. That can leave one cell's modulus a fifth too high. The moduli are Voigt's averages, an upper bound. Neighbours are counted within 0.4 Å of the sum of their covalent radii but not across four-membered rings, and their means are over the atoms. The mean bond length averages each kind of bond's median. The formation energy is from the elements' crystals and molecules, whose runs had their own cutoff and k-meshes, with no correction. The electrons' responses are plain r²SCAN's. The spectrum is of independent electrons on a finer mesh, with the empty bands raised by HSE06's shift. Tauc's line is fitted where α is 100,000 to 400,000 per cm. The index is at 1550 nm, from that spectrum alone. The index leaves out the defects' absorption, below the Tauc gap or under 0.25 eV in r²SCAN. A nearly gapless cell's index can be a fifth from the others'.", "check_against_measurements": {"summary": "Against measurements on chalcogenide films and glasses, this method's mean error, and its root-mean-square error in a change, were: density 3% low and 4% (32 cases, and 1 with no value); Young's modulus 14% low and 20% (32 cases); index 7% high and 11% (18 cases); dielectric constant κ 4% high and 24% (8 cases, and 2 with no value); Tauc gap 22% low and 29% (27 cases). Over amorphous materials of all sorts, they were 1% high and 2% for 50 bond lengths, and 1% high and 13% for 53 coordination numbers. Between like materials the Tauc gap did no better than predicting no change. There were too few cases to judge dielectric constant κ. No formation energy or thermal conductivity was compared.", "properties": {"density": {"bar": "met", "least_change_taken_as_resolved": "10%"}, "Young's modulus": {"bar": "missed, with an error in a change of 20%, against a bar of 13% and 44% for predicting no change", "least_change_taken_as_resolved": "22%"}, "refractive index": {"bar": "missed, with an error in a change of 11%, against a bar of 3.5% and 22% for predicting no change", "least_change_taken_as_resolved": "13%"}, "mean bond length": {"bar": "missed, with an error in a change of 2.7% among films, against a bar of 2% and 22% for predicting no change", "least_change_taken_as_resolved": "4%"}, "mean coordination number": {"bar": "missed, with an error in a change of 13% (15% among films), against a bar of 10% and 69% for predicting no change", "least_change_taken_as_resolved": "17%"}}, "failed": {"Tauc gap, between like materials": "an error in a change of 29%, against a bar of 9% and 24% for predicting no change"}}, "atoms_in_the_cell": {"P": 12, "Se": 84, "Si": 7}, "density_g_per_cm3": 3.853, "youngs_modulus_gpa": 12.071, "mean_coordination": 2.272, "mean_bond_length_angstrom": 2.32, "formation_energy_ev_per_atom": -0.021, "bulk_modulus_gpa": 10.041, "shear_modulus_gpa": 4.644, "failures": [], "structure_from_the_learned_potential": {"cubic_cell_side_angstrom": 14.625, "positions_angstrom": {"P": [[6.594, 4.557, 4.804], [6.218, 9.02, 1.498], [8.597, 1.466, 3.961], [5.067, 0.173, 8.59], [2.84, 10.734, 7.254], [10.531, 4.321, 10.011], [5.362, 10.786, 4.323], [12.825, 6.886, 13.544], [5.432, 6.363, 12.759], [12.563, 3.362, 3.657], [5.799, 13.858, 12.467], [10.17, 10.995, 9.202]], "Se": [[8.824, 2.805, 10.143], [9.863, 4.599, 13.908], [10.822, 6.638, 0.017], [10.119, 0.947, 13.076], [11.425, 11.644, 3.021], [9.466, 2.656, 2.276], [7.53, 6.513, 6.751], [6.179, 11.265, 8.481], [10.732, 12.864, 10.516], [13.851, 13.885, 12.544], [9.656, 11.972, 14.065], [1.419, 4.393, 2.733], [12.79, 1.852, 7.679], [3.844, 9.004, 10.172], [3.975, 1.045, 6.762], [4.729, 9.395, 14.448], [1.776, 6.898, 12.329], [7.374, 5.538, 2.915], [12.893, 1.125, 3.839], [8.507, 11.662, 5.874], [1.009, 11.282, 0.084], [7.111, 0.158, 7.526], [3.479, 6.387, 5.948], [5.999, 10.279, 12.635], [14.081, 7.702, 0.494], [7.338, 3.324, 8.33], [11.892, 7.572, 6.266], [2.089, 1.099, 1.178], [1.749, 1.229, 7.537], [4.525, 12.056, 12.157], [4.963, 12.803, 5.225], [2.492, 8.696, 8.261], [0.019, 0.285, 10.644], [13.395, 4.787, 12.898], [4.244, 0.714, 11.849], [12.078, 7.407, 3.98], [13.68, 4.61, 10.511], [4.482, 5.488, 0.107], [0.479, 12.397, 2.162], [2.46, 12.287, 8.954], [11.98, 9.973, 6.458], [10.562, 4.866, 7.808], [2.862, 2.541, 2.869], [12.748, 10.373, 12.543], [8.403, 14.124, 3.226], [1.94, 5.144, 7.14], [4.151, 3.29, 13.687], [6.701, 11.036, 2.531], [1.086, 12.948, 5.56], [2.227, 9.193, 11.825], [10.571, 9.852, 1.754], [9.331, 9.789, 10.984], [6.257, 5.412, 8.387], [1.367, 13.006, 13.265], [1.228, 3.737, 10.241], [7.399, 7.394, 13.436], [13.237, 1.68, 0.324], [9.722, 1.895, 5.879], [14.479, 4.395, 4.461], [12.756, 4.205, 7.288], [5.436, 1.915, 10.041], [3.375, 10.23, 3.428], [12.278, 10.147, 8.755], [1.875, 6.685, 14.598], [11.379, 0.339, 0.445], [4.359, 8.236, 2.653], [13.652, 13.743, 8.665], [0.788, 10.716, 6.227], [9.581, 4.763, 3.273], [1.955, 2.639, 14.023], [4.392, 4.925, 4.285], [7.673, 13.658, 11.19], [2.717, 5.316, 9.434], [8.592, 8.369, 7.954], [9.594, 6.334, 10.609], [12.688, 8.175, 11.668], [6.75, 14.203, 14.502], [6.478, 2.258, 4.376], [11.832, 13.283, 6.231], [13.665, 10.919, 3.211], [12.727, 3.722, 1.402], [5.989, 8.934, 5.525], [6.554, 4.455, 12.021], [9.94, 8.259, 3.317]], "Si": [[11.801, 0.81, 5.835], [10.627, 11.237, 12.129], [8.663, 13.856, 13.241], [1.11, 13.651, 7.717], [8.456, 5.634, 12.436], [7.396, 10.014, 7.01], [6.711, 12.689, 6.786]]}}, "structure_relaxed_by_dft": {"cubic_cell_side_angstrom": 14.587, "positions_angstrom": {"P": [[6.504, 4.53, 4.72], [6.024, 8.891, 1.643], [8.619, 1.518, 4.001], [5.035, 14.582, 8.645], [2.693, 10.828, 7.495], [10.391, 4.268, 9.964], [5.147, 10.628, 4.448], [12.551, 7.278, 13.157], [5.413, 6.342, 12.867], [12.448, 3.51, 3.61], [6.073, 13.584, 12.506], [10.283, 10.944, 8.978]], "Se": [[8.645, 2.776, 9.976], [9.723, 4.042, 13.716], [10.733, 8.042, 13.927], [10.445, 0.667, 12.925], [11.294, 11.884, 3.322], [9.346, 2.646, 2.209], [7.586, 6.474, 6.643], [6.343, 11.064, 8.478], [10.749, 12.809, 10.316], [13.902, 13.906, 12.491], [10.041, 11.669, 13.885], [1.389, 4.172, 2.644], [12.861, 2.181, 7.651], [3.766, 8.918, 10.136], [4.0, 1.043, 6.9], [4.656, 9.151, 14.437], [1.848, 6.821, 12.282], [7.142, 5.431, 2.745], [12.813, 1.262, 3.826], [8.491, 11.571, 5.729], [0.586, 11.33, 0.177], [7.071, 0.053, 7.536], [3.304, 6.24, 5.91], [6.132, 9.962, 12.761], [13.906, 7.772, 0.259], [7.187, 3.327, 8.184], [12.243, 7.567, 6.075], [2.073, 0.878, 1.117], [1.822, 1.352, 7.741], [4.752, 11.823, 12.193], [4.878, 12.669, 5.341], [2.208, 8.759, 8.346], [0.172, 0.451, 10.675], [12.6, 5.053, 12.55], [4.415, 0.452, 12.004], [11.888, 7.426, 3.798], [13.738, 4.877, 10.47], [4.425, 5.34, 0.185], [0.318, 12.6, 2.224], [2.017, 12.275, 9.202], [11.958, 9.98, 6.166], [10.425, 4.998, 7.806], [2.692, 2.237, 2.945], [13.202, 10.492, 11.893], [8.44, 14.092, 3.394], [1.925, 5.017, 7.279], [4.298, 3.148, 13.816], [6.237, 11.023, 2.542], [1.187, 13.155, 5.649], [2.351, 9.168, 11.938], [10.243, 10.169, 2.125], [9.691, 9.606, 10.758], [6.298, 5.481, 8.384], [1.364, 12.849, 13.248], [1.289, 3.801, 10.495], [7.453, 7.135, 13.652], [13.275, 1.824, 0.406], [9.712, 2.063, 5.916], [14.42, 4.472, 4.355], [12.617, 4.509, 7.104], [5.371, 1.659, 10.181], [3.125, 9.88, 3.774], [12.457, 10.419, 8.393], [1.474, 6.618, 14.525], [11.511, 0.335, 0.493], [4.204, 8.017, 2.791], [13.42, 14.038, 8.567], [0.823, 10.882, 6.158], [9.39, 4.81, 3.106], [2.066, 2.469, 13.958], [4.252, 4.651, 4.38], [7.889, 13.432, 11.135], [2.893, 5.178, 9.514], [8.869, 8.249, 7.685], [9.447, 6.212, 10.673], [13.153, 8.255, 11.183], [7.101, 13.851, 14.493], [6.479, 2.231, 4.416], [11.91, 13.471, 6.434], [13.561, 11.12, 3.376], [12.579, 3.859, 1.356], [6.022, 8.763, 5.531], [6.384, 4.527, 11.842], [9.723, 8.408, 3.573]], "Si": [[11.818, 1.047, 5.886], [10.968, 11.093, 11.871], [8.999, 13.553, 13.148], [0.991, 13.793, 7.828], [8.451, 5.342, 12.562], [7.515, 9.873, 6.91], [6.73, 12.534, 6.775]]}}, "run_times": ["melt and quench on a learned NEP in LAMMPS, and an anneal on PET-MAD-S 1.6, 6 runs (97 to 104 atoms): 789 to 970 s each on 4 vCPUs (AMD EPYC, Intel Xeon).", "r²SCAN+rVV10 relaxation in VASP, 6 runs (97 to 104 atoms): 658 to 3,155 s each on 16 vCPUs (AMD EPYC, Intel Xeon).", "r²SCAN response to a field in VASP, 4 runs (97 to 104 atoms): 1,077 to 1,820 s each on 16 vCPUs (AMD EPYC, Intel Xeon).", "r²SCAN+rVV10 force constants in VASP, 4 runs (97 to 104 atoms): 521 to 812 s each on 16 vCPUs (AMD EPYC, Intel Xeon).", "r²SCAN+rVV10 elastic constants in VASP, 6 runs (97 to 104 atoms): 768 to 1,365 s each on 16 vCPUs (AMD EPYC, Intel Xeon).", "HSE06 levels in VASP, 4 runs (97 to 104 atoms): 197 to 277 s each on 16 vCPUs (AMD EPYC, Intel Xeon).", "r²SCAN optical spectrum in VASP, 4 runs (97 to 104 atoms): 399 to 633 s each on 16 vCPUs (AMD EPYC, Intel Xeon)."]}